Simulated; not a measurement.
{"formula": "MoNiSi", "space_group": "Pnma", "property": "electric field gradients and quadrupole couplings", "method": {"name": "r²SCAN", "program": "our DFT code", "known_error": "In our tests on 74 crystals, 83 quadrupole couplings of various elements lay typically 10% from the measured ones, and within 25% four times in five, though small ones can be far off."}, "notes": ["The gradients are for atoms at rest. Vzz is the tensor's principal value of largest size. A coupling is the size of eQVzz/h, for the isotope's tabulated quadrupole moment Q (Stone, IAEA, INDC(NDS)-0833, 2021).", "The gradient at Ni is less sure than the known error says. In our repeats of gradients over 0.3 × 10²¹ V/m² that passed our other checks, our DFT code's and VASP's sizes differed by over a quarter at 17 of 48 sites of Ni and 12 of 44 of Ir, against 4% of all others."], "caution": "Some of these results are doubtful; see the notes after them.", "structure": {"cell": {"a": 6.008, "b": 3.581, "c": 7.001}, "sites": [["Mo", "4c", 0.0214, 0.25, 0.17], ["Ni", "4c", 0.1512, 0.25, 0.5658], ["Si", "4c", 0.2779, 0.25, 0.8776]], "relaxed_in": "r²SCAN", "starting_structure": "a calculated one from the Open Quantum Materials Database"}, "values": {"sites": {"Mo": {"Vzz_1e21_V_per_m2": 4.83, "asymmetry": 0.3, "Vzz_axis": "along b", "isotope": "95Mo", "quadrupole_coupling_size_MHz": 2.57, "highest_NQR_line_MHz": 0.757}, "Ni": {"Vzz_1e21_V_per_m2": 0.93, "asymmetry": 0.93, "isotope": "61Ni", "quadrupole_coupling_size_MHz": 3.66, "highest_NQR_line_MHz": 2.07}, "Si": {"Vzz_1e21_V_per_m2": 1.14, "asymmetry": 0.37}}}, "ground_state": {"method": "r²SCAN", "program": "our DFT code", "energy_above_hull_meV_per_atom": 29, "magnetic_order": "none"}, "notes_on_the_results": {"notes": ["By Löwdin's projections, Mo's d orbitals hold 5.46 electrons, and dxy + dx²−y² − (dxz + dyz)/2 − dz² is +0.07, with z along the axis of Vzz. These counts move charge from anions to cations, so they compare only between sites with like neighbours, and to about 0.03 electron. A positive imbalance makes Vzz more positive, but uneven p orbitals, which aren't counted, often outweigh it.", "At Ni and Si, a coarser mesh of k-points may change the gradient by up to a quarter, or by 0.04 × 10²¹ V/m² where it is small.", "Where the asymmetry is near 1, Vzz's sign and axis say little.", "The remaining notes are on the crystal's structure and ground state.", "The crystal lies 29 meV per atom above another structure of this formula, one from our own calculations in space group Cmcm."]}, "run_times": {"this_property": ["Our DFT code, r²SCAN single point with electric field gradients (12 atoms, 1,232 k-points): 16 s on 16 vCPUs (AMD EPYC).", "Our DFT code, r²SCAN single point with electric field gradients (12 atoms, 588 k-points): 39 s on 4 vCPUs (Intel Xeon).", "Our DFT code, r²SCAN single point (12 atoms, 588 k-points): 52 s on 4 vCPUs (Intel Xeon).", "Together these used 10 vCPU-minutes."]}}